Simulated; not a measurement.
{"subject": "Segregation of F as an interstitial to the Σ5 (310)[001] symmetric tilt boundary of Al3Sc (L12)", "series": ["Guests as interstitials at the Σ5 (310)[001] symmetric tilt boundary of Al3Sc (L12), in which the guest changes", "F as an interstitial at the grain boundaries of Al3Sc (L12), in which the boundary changes"], "method": "Plane-wave PAW r²SCAN, at a cutoff of 570 eV, with no spin–orbit coupling, zero-point energy or entropy. The periodic cell has 176 sites and one guest for every 1.06 nm² of the boundary, 8.2 Å from its images. Its size is fixed, and its second boundary, whose atoms are held, is 14.6 Å away. The learned potential PET-MAD proposed forms at the boundary from 66 starts. r²SCAN relaxed 6 of those forms, mostly the likeliest to be lowest. The perfect crystal, in a cell of 108 sites, was searched likewise. The potential also started the guest on the host's sites, with that atom pushed into a hole or onto the face, and in further holes. Forms that DFT found lower from those are included. Throughout, the perfect crystal included, the guest is an added atom. It may prefer another sort of site, which isn't compared here. A guest beside a vacancy wasn't tried, and a large one may lie lower there. Relaxations ran to 0.015 eV/Å, looser than the program's default, on 4 k-points with a Gaussian smearing of 0.25 eV. Each energy is a single point on 19 k-points, at a smearing of 0.15 eV, with a search for lower electronic states, extrapolated to no smearing. In those the program solves a few k-points and interpolates to the rest, which isn't its default, and the search's trials take a coarser mesh. The other cells' meshes are about as dense. The other methods are such single points on r²SCAN's lowest structures, scaled to their own volume of Al3Sc: PBEsol (510 eV, lengths × 0.9961) and RPBE (510 eV, lengths × 1.0128). Neighbours are an element's atoms up to 1.25 times as far as its nearest. A Bader charge is left out where the program warned that the basins are ill-defined. A segregation energy is a form's energy less that of the guest's lowest form in the perfect crystal, so a negative one means that the boundary binds it. Whether the guest would dissolve or precipitate isn't tested.", "known_errors": "In our tests on 6 cases in conducting compounds, twice the area moved the lowest segregation energy by 0.03 eV on average (3% of the mean size, and at most 0.05 eV), and the change in the work of separation by 0.02 eV on average (2% of the mean size, and at most 0.03 eV). Harder searches on other potentials found a form over 0.05 eV lower, in the bulk or at the boundary, in 1 of 20 random cases, and on the faces in 1 of 20. The wider cells were of NiAl, RuAl and TiN, the searches were in those, ZrN and TaN, and neither had a silicide or an antisite. An added guest in a conducting compound has many forms. ", "lab_check": "Too few measurements could be compared to pass or fail our segregation energies in conducting compounds. Against the only one, a loosely measured free energy in NiAl, r²SCAN bound the guest too strongly, by 438% of the measured size.", "clean_boundary": {"method": "r²SCAN", "crystal": "L12", "sigma": 5, "disorientation_deg": 36.87, "energy_J_m2": 0.948, "excess_volume_A": 0.36, "work_of_separation_J_m2": 2.34, "roomiest_hole_radius_A": 2.33, "roomiest_hole_radius_in_the_bulk_A": 2.04, "repeat_in_coincidence_cells": 1, "found_by": "A search of 14,203 trials on interatomic potentials, ranked by the learned PET-MAD, varied the grains' slide, the boundary's number of atoms and its repeat, at the crystal's composition. r²SCAN relaxed the lowest candidates, and this is the lowest of those that ended soundly, or the simplest that ties with it."}, "in_the_perfect_crystal": [{"form": "interstitial", "r²SCAN": {"nearest_site_of_the_clean_cell_A": 1.69, "guest_to_neighbours_A": {"Al": [1.94, 1.94, 1.94], "Sc": [2.19]}, "guest_Voronoi_volume_A3": 11.8, "largest_move_of_the_host_A": 0.26, "guest_Bader_charge_e": -1.12}}, {"form": "interstitial", "r²SCAN": {"nearest_site_of_the_clean_cell_A": 1.48, "guest_to_neighbours_A": {"Al": [1.82, 1.82], "Sc": [2.37, 2.37]}, "guest_Voronoi_volume_A3": 11.6, "largest_move_of_the_host_A": 0.35, "guest_Bader_charge_e": -1.1, "above_the_lowest_eV": 0.1}}], "at_the_boundary": [{"form": "interstitial, 1.1 Å from the plane", "such_places_per_nm2": 1.89, "r²SCAN": {"nearest_site_of_the_clean_cell_A": 1.59, "guest_to_neighbours_A": {"Al": [1.88], "Sc": [2.13, 2.41, 2.41]}, "guest_Voronoi_volume_A3": 14.7, "largest_move_of_the_host_A": 0.6, "segregation_energy_eV": -1.47}}, {"form": "interstitial, 1.6 Å from the plane", "such_places_per_nm2": 3.79, "r²SCAN": {"nearest_site_of_the_clean_cell_A": 1.57, "guest_to_neighbours_A": {"Al": [1.86], "Sc": [2.04, 2.18]}, "guest_Voronoi_volume_A3": 13.7, "largest_move_of_the_host_A": 0.31, "segregation_energy_eV": -1.06}}, {"form": "interstitial, 2.1 Å from the plane", "such_places_per_nm2": 3.79, "r²SCAN": {"nearest_site_of_the_clean_cell_A": 1.56, "guest_to_neighbours_A": {"Al": [1.85], "Sc": [2.11, 2.34, 2.36]}, "guest_Voronoi_volume_A3": 12.6, "largest_move_of_the_host_A": 0.29, "segregation_energy_eV": -1.05}}, {"form": "interstitial, 0.7 Å from the plane", "such_places_per_nm2": 3.79, "r²SCAN": {"nearest_site_of_the_clean_cell_A": 1.85, "guest_to_neighbours_A": {"Al": [1.92, 2.18], "Sc": [2.22, 2.44]}, "guest_Voronoi_volume_A3": 13.3, "largest_move_of_the_host_A": 0.28, "segregation_energy_eV": -0.96}}, {"form": "interstitial, on the plane", "such_places_per_nm2": 1.89, "r²SCAN": {"nearest_site_of_the_clean_cell_A": 1.58, "guest_to_neighbours_A": {"Al": [1.83], "Sc": [2.09, 2.32, 2.33]}, "guest_Voronoi_volume_A3": 12.4, "largest_move_of_the_host_A": 0.25, "segregation_energy_eV": -0.82}}, {"form": "interstitial, 0.4 Å from the plane", "such_places_per_nm2": 3.79, "r²SCAN": {"nearest_site_of_the_clean_cell_A": 1.71, "guest_to_neighbours_A": {"Al": [1.9, 1.98], "Sc": [2.31]}, "guest_Voronoi_volume_A3": 12.4, "largest_move_of_the_host_A": 0.21, "segregation_energy_eV": -0.72}}], "lowest_form": {"segregation_energy_eV": {"r²SCAN": -1.47, "PBEsol": -1.29, "RPBE": -1.3}, "agreement": "The methods agree on the sign. In r²SCAN, PBEsol and RPBE the boundary binds the guest. They span 0.18 eV, or 12% of the largest."}, "cohesion": {"method": "The cell is parted at the weakest cut that was found for the clean boundary (others may be as weak) by 13 Å of vacuum, with a dipole correction, and relaxed. The change in the work of separation is the guest's energy on the faces less that in its lowest form at the boundary (Rice and Wang's measure), so a positive one strengthens it and a negative one embrittles it. This is ideal brittle parting, with no plasticity, and it matters only as far as the guest gathers there. r²SCAN relaxed 7 of the potential's forms on the faces.", "lab_check": "Too few measurements could be compared to pass or fail our changes to cohesion in conducting compounds. r²SCAN had the right sign for 0 of 2 guests that mechanical tests find to strengthen NiAl's boundaries, or for 2 of 2 with the guest left where the cut finds it. No other compound was checked.", "doubts": ["Some of these results are doubtful; see the notes after them."], "with_the_guest_in_its_lowest_form_on_or_just_under_either_face": {"form": "added, 0.7 Å beyond the outermost plane of a face that ends in Al and Sc, with an atom of Al pushed out of its site", "r²SCAN": {"site_without_the_guest": {"neighbours": "6 Al at a mean 2.77 Å and 2 Sc at a mean 2.91 Å"}, "guest_to_the_pushed_atom_A": 5.99, "guest_off_that_site_A": 1.99, "guest_to_neighbours_A": {"Sc": [2.07, 2.07]}, "largest_move_of_the_host_but_for_the_pushed_atom_A": 0.39, "change_in_work_function_eV": 0.03, "segregation_energy_eV": -3.31}, "change_in_work_of_separation_eV_per_guest": {"r²SCAN": -1.84, "PBEsol": -1.9, "RPBE": -1.95}, "at_this_coverage": {"r²SCAN": {"J_m2": -0.28, "percent_of_the_clean_work": -11.9}}, "agreement": "The methods agree on the sign. In r²SCAN, PBEsol and RPBE it lowers the work of separation of the boundary. They span 0.11 eV, or 6% of the largest."}, "with_the_guest_left_where_that_cut_finds_it": {"form": "added, 1.6 Å beyond the outermost plane of a face that ends in Al", "r²SCAN": {"guest_to_neighbours_A": {"Sc": [1.84]}, "largest_move_of_the_host_A": 0.37, "guest_Bader_charge_e": -0.73, "change_in_work_function_eV": 0.59, "segregation_energy_eV": -2.47}, "change_in_work_of_separation_eV_per_guest": {"r²SCAN": -1.0, "PBEsol": -1.12, "RPBE": -1.35}, "at_this_coverage": {"r²SCAN": {"J_m2": -0.15, "percent_of_the_clean_work": -6.5}}, "agreement": "The methods agree on the sign. In r²SCAN, PBEsol and RPBE it lowers the work of this parting, which isn't the easiest. They span 0.35 eV, or 26% of the largest."}, "notes_on_the_results": {"doubts": ["In a form that counts on the faces, the pushed Al atom lies 6.0 Å from the guest. So they're nearly two separate defects, which may gain more by parting further than was allowed."]}}, "structure": {"about": "The lowest form at the boundary, relaxed in r²SCAN, in Å, from the guest outwards. The boundary is normal to z.", "cell": [[8.173, 0.0, 0.0], [4.087, 12.923, 0.0], [0.0, 0.0, 29.149]], "atoms": "F 0.00 0.00 0.00; Al 0.00 0.98 1.61; Sc 0.00 -0.64 -2.04; Sc -2.02 -1.04 0.81; Sc 2.03 -1.04 0.81; Al 2.61 1.64 -0.52; Al -2.61 1.64 -0.53; Al 0.00 -3.14 0.16; Al 0.00 -1.74 2.77; Al 0.00 3.44 0.11; Al 2.03 -2.60 -1.66; Al -2.04 -2.60 -1.66; Al 2.00 1.22 -2.98; Al -2.00 1.22 -2.98; Al -2.01 0.22 3.42; Al 2.02 0.22 3.42; Sc -2.06 2.83 2.13; Sc 2.06 2.83 2.13; Al 4.09 0.81 1.58; Sc -4.09 -0.58 -1.95; Sc 0.00 3.26 -3.33; Al 0.00 2.21 4.12; Al 0.00 -3.25 -3.38; Al -2.05 -3.65 2.15; Al 2.06 -3.65 2.15; Al 2.05 -1.28 -4.07; Al -2.05 -1.28 -4.07; Al 0.00 0.66 -4.69; Al 2.02 4.10 -1.47; Al -2.02 4.10 -1.47; Al -4.08 -2.99 0.16; Al -4.08 -1.74 2.75; Al -2.07 -4.94 -0.24; Al 2.07 -4.94 -0.23; Al 0.00 -0.43 5.36; Al 0.00 4.75 2.77; Al 4.09 3.79 0.16; Sc -2.04 -2.38 4.71; Sc 2.05 -2.38 4.71; Al 0.00 -5.68 1.41; Al -1.98 5.48 0.78; Al 1.99 5.48 0.78; Al 0.00 -4.31 4.05; Sc 4.09 3.18 -3.19; Al 2.05 -5.04 -2.90; Al -2.05 -5.04 -2.90; Al 4.09 2.17 4.09; Al -4.09 -3.23 -3.37; Al 4.09 0.66 -4.67; Al 2.05 2.68 -5.30; Al -2.06 2.68 -5.30; Sc 0.00 -1.89 -6.01; Sc 0.00 6.18 -1.52; Sc -2.04 1.51 6.04; Sc 2.05 1.52 6.04; Al -2.04 4.10 4.74; Al 2.05 4.10 4.74; Al -4.09 -0.43 5.35; Al 4.09 4.75 2.82; Al 2.05 5.28 -3.91; Al -2.05 5.28 -3.91; Al 2.04 -3.81 -5.39; Al -2.05 -3.81 -5.39; Al -2.05 0.07 -6.62; Al 2.05 0.07 -6.62; Al -4.09 -5.62 1.43; Al -4.09 -4.31 4.07; Al 0.00 -3.03 6.65; Sc -2.04 -6.26 3.46; Sc 2.05 -6.26 3.46; Sc 0.00 -5.74 -4.77; Al 0.00 4.58 -5.93; Sc -4.09 -1.89 -6.02; Al 0.00 3.45 6.68; Sc 0.00 2.01 -7.25; Sc 4.09 6.25 -1.52; Al -2.04 -1.08 7.29; Al 2.05 -1.08 7.29; Al 0.00 0.87 7.96; Al -2.04 -4.96 6.03; Al 2.05 -4.96 6.03; Al 0.00 6.02 5.39; Al -4.08 -3.02 6.65; Al 4.09 4.57 -5.90; Sc -4.09 -5.75 -4.77; Al 4.09 3.45 6.67; Sc 4.09 2.01 -7.26; Al 0.00 -4.46 -7.31; Al 2.04 -2.51 -7.95; Al -2.04 -2.51 -7.95; Al 0.00 -0.57 -8.57; Al 4.09 0.87 7.97; Al 4.09 6.03 5.40; Al 2.05 3.94 -7.92; Al -2.05 3.94 -7.92; Sc -2.04 5.38 7.34; Sc 2.05 5.38 7.34; Al -2.04 2.81 8.67; Al 2.05 2.81 8.67; Al 0.00 -1.74 9.21; Al 2.04 -6.41 -6.63; Al -2.04 -6.41 -6.63; Al -4.09 -4.46 -7.31; Al -4.09 -0.57 -8.57; Al 2.04 1.38 -9.20; Al -2.04 1.38 -9.20; Sc -2.04 -3.65 8.59; Sc 2.05 -3.65 8.59; Al 0.00 -5.60 7.99; Sc -2.04 0.20 9.83; Sc 2.04 0.20 9.83; Al -4.08 -1.74 9.22; Sc 0.00 -3.15 -9.89; Sc 0.00 5.88 -8.56; Al 0.00 3.31 -9.86; Al 0.00 4.70 9.28; Al -4.08 -5.60 7.98; Al 2.04 -5.10 -9.24; Al -2.04 -5.10 -9.24; Al -2.04 -1.21 -10.52; Al 2.04 -1.21 -10.52; Al 0.00 2.10 10.68; Sc -4.09 -3.15 -9.89; Sc 0.00 0.75 -11.13; Sc 4.09 5.88 -8.56; Al 4.09 3.31 -9.85; Al 4.09 4.70 9.28; Al 0.00 -4.28 10.57; Al 4.09 2.10 10.68; Al -2.04 -2.32 11.24; Al 2.05 -2.32 11.24; Al 0.00 -0.51 11.70; Al 2.04 -6.20 9.93; Al -2.04 -6.20 9.93; Sc 4.09 0.75 -11.13; Al -2.04 5.24 -10.52; Al 2.04 5.24 -10.52; Al -4.08 -4.28 10.56; Sc 2.05 4.14 11.28; Sc -2.04 4.14 11.29; Al -2.04 2.66 -11.82; Al 2.04 2.66 -11.82; Al -4.08 -0.51 11.70; Al 0.00 -1.85 -12.42; Al 0.00 -5.75 -11.18; Al 2.04 -3.79 -11.82; Al -2.04 -3.78 -11.82; Al 0.00 6.12 11.60; Al -4.08 -1.85 -12.41; Al -4.09 -5.75 -11.18; Sc 0.00 4.59 -12.45; Al 0.00 -2.95 12.94; Sc -2.04 1.22 13.06; Sc 2.04 1.22 13.06; Al -2.04 0.15 -13.16; Al 2.05 0.15 -13.17; Al 0.00 3.36 13.10; Al 4.09 6.12 11.60; Sc -2.04 -4.99 12.71; Sc 2.05 -4.99 12.71; Sc 4.09 4.59 -12.45; Al -4.08 -2.95 12.94; Al 0.00 1.95 -13.80; Al 4.09 3.36 13.10; Al 0.00 -0.58 14.35; Sc 0.00 -4.42 -13.72; Al 4.09 1.95 -13.80; Al -2.04 -2.48 -14.43; Al 2.04 -2.48 -14.43; Al -2.04 -6.38 -13.23; Al 2.04 -6.38 -13.24; Al -4.08 -0.58 14.35; Sc -4.08 -4.42 -13.72; Al -2.04 3.91 -14.46; Al 2.04 3.91 -14.46; Al 0.00 5.91 14.14; Al 4.09 5.91 14.14"}, "run_times": ["relaxations with the learned potential PET-MAD, which propose the guest's sites, 4 runs (108 to 176 atoms): 115 to 547 s each on 16 vCPUs (AMD EPYC).", "r²SCAN relaxation, 12 runs (108 to 177 atoms): 80 to 570 s each on 8 vCPUs (AMD EPYC, Intel Xeon).", "r²SCAN single point, with a search for lower electronic states, in the DFT code, 3 runs (108 to 109 atoms): 279 to 431 s each on 8 vCPUs (AMD EPYC).", "PBEsol stresses of the perfect crystal, for its lattice, in the DFT code (4 atoms): 5 s on 16 vCPUs (AMD EPYC).", "PBEsol single point, with a search for lower electronic states, in the DFT code, 2 runs (108 to 109 atoms): 109 to 113 s each on 8 vCPUs (AMD EPYC).", "RPBE stresses of the perfect crystal, for its lattice, in the DFT code (4 atoms): 5 s on 16 vCPUs (AMD EPYC).", "RPBE single point, with a search for lower electronic states, in the DFT code, 2 runs (108 to 109 atoms): 134 to 137 s each on 8 vCPUs (AMD EPYC).", "r²SCAN single point, with a search for lower electronic states, in the DFT code, in which at least one calculation stopped for want of memory (176 atoms): 1,172 s on 16 vCPUs (AMD EPYC).", "r²SCAN single point, with a search for lower electronic states, in the DFT code, 9 runs (176 to 177 atoms): 51 to 88 s each on one H200.", "PBEsol single point, with a search for lower electronic states, in the DFT code, 4 runs (176 to 177 atoms): 29 to 42 s each on one H200.", "RPBE single point, with a search for lower electronic states, in the DFT code, 4 runs (176 to 177 atoms): 25 to 41 s each on one H200.", "r²SCAN relaxation, 7 runs (176 to 177 atoms): 15 to 20 s each on one H200.", "r²SCAN relaxation, 3 runs (176 to 177 atoms): 15 to 24 s each on one H100.", "r²SCAN single point, with a search for lower electronic states, in the DFT code (177 atoms): 94 s on one H100.", "PBEsol single point, with a search for lower electronic states, in the DFT code (177 atoms): 39 s on one H100.", "RPBE single point, with a search for lower electronic states, in the DFT code (177 atoms): 45 s on one H100."]}